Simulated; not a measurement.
{"formula": "Bi2Se3", "space_group": "R-3m", "property": "the elastic constants, and the bulk, shear and Young's moduli", "method": {"name": "small strains, starting from the crystal as relaxed in MS2", "program": "VASP 6.6.1", "run_in": "MS2", "as_run": ["VASP strained the relaxed crystal, in MS2."], "by_quantity": ["bulk modulus: MS2, Hill's mean"], "in_general": "The cell is strained slightly along each independent direction, its atoms are relaxed, and the elastic constants are read from the stresses, in the ground state's own method and magnetic order. The moduli are Hill's means for a dense polycrystal at 0 K. They say how a perfect crystal gives at first, and nothing of when it yields or breaks. Our DFT code, VASP or ABINIT gives the forces and stresses, and our own scripts fit the constants to them. Outside our DFT code they also relax the atoms, and they correct VASP's stress for its cutoff."}, "notes": ["VASP strained the relaxed crystal, in MS2."], "caution": "Some of these results are doubtful; see the notes after them.", "values": {"bulk_modulus_in_GPa": 21, "shear_modulus_in_GPa": 14, "Young's_modulus_in_GPa": 34}, "structure": {"cell": {"a": 4.128, "c": 30.087}, "sites": [["Bi", "6c", 0, 0, 0.3975], ["Se", "3a", 0, 0, 0], ["Se", "6c", 0, 0, 0.2174]], "relaxed_in": "MS2", "starting_structure": "a measured one from the Crystallography Open Database"}, "notes_on_the_results": {"notes": ["Elastic constants in GPa (atoms relaxed under strains of about 1%, x along a and y in the plane of a and b): C₁₁ = 73.9, C₁₂ = 20.8, C₁₃ = 9.6, C₃₃ = 16.2, C₄₄ = 8.7, C₁₄ = −4.7.", "A polycrystal, by Hill's mean: bulk modulus 21.2 GPa, shear modulus 14.0 GPa, Young's modulus 34.4 GPa, Poisson's ratio 0.23. The crystal is so anisotropic that the mean is only a rough guide, since Reuss's and Voigt's bounds put the bulk modulus between 15.2 and 27.1 GPa and the shear modulus between 10.9 and 17.1 GPa."]}, "run_times": {"this_calculation": ["The learned potential PET-OMat, finite-difference Hessian to precondition DFT's relaxation, 5 runs (5 atoms): 11 to 12 s each on 4 vCPUs (AMD EPYC), summing to 57 s.", "VASP, MS2 relaxation in a fixed cell for the elastic constants, 5 runs (5 atoms, 432 k-points): from 90 s (2 steps) to 4.3 min (3 steps) on 16 vCPUs, summing to 15 min.", "VASP, MS2 single point for the elastic constants (5 atoms, 432 k-points): 81 s on 4 vCPUs (Intel Xeon).", "Together these used 4.3 vCPU-hours."]}}